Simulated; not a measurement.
{"material": "amorphous B₇₀H₂₁N₉ at 2.498 g/cm³", "family": "covalent amorphous films", "design": {"base": "B", "second": "H", "second_percent": 21, "third": "N", "third_percent": 9, "fourth": null, "fourth_percent": 0, "packing": 105}, "nominal_atomic_percent": {"B": 70.0, "H": 21.0, "N": 9.0}, "method": "Learned potentials (NEPs) cooled 6 melts of about 117 atoms (starting temperature 3000 to 3200 K) at 6.5 to 440 K/ps, at the design's density. Of several coolings of each, the amorphous one of lowest energy was annealed by the learned potential PET-MAD. The amorphous ones were 6 from NEP89. r²SCAN+rVV10 then relaxed each glass's atoms at 0 K. Springs hindered gas molecules from forming while it was hot, and where there is Si they also hinder any O from bonding to C or H. The density is an input. So fast a quench leaves far more dangling bonds than a real film has, and the composition may really crystallise or unmix. VASP then calculated the cells in r²SCAN+rVV10 at one k-point, without spin. A cell counts as relaxed if no force is over 0.15 eV/Å. A learned potential proposes how the ions follow a strain or a field, and directions in which it slides are pinned. That can leave one cell's modulus a fifth too high. The moduli are Voigt's averages, an upper bound. Neighbours are counted within 0.4 Å of the sum of their covalent radii but not across four-membered rings, and their means are over the atoms other than hydrogen. The mean bond length averages each kind of bond's median, and leaves out bonds to hydrogen. The formation energy is from the elements' crystals and molecules, whose runs had their own cutoff and k-meshes, with no correction. The electrons' responses are plain r²SCAN's. The spectrum is of independent electrons on a finer mesh, with the empty bands raised by HSE06's shift. The index is at 633 nm, from ε∞ in a finite field, with that spectrum's dispersion. A defect's absorption can pull a cell's index below √ε∞.", "check_against_measurements": {"summary": "Against measurements on deposited films, at their measured densities, this method's mean error, and its root-mean-square error in a change, were: Young's modulus 15% high and 31% (9 cases, and 4 with no value); index 31% high and 76% (10 cases, and 7 with no value); dielectric constant κ 4% low and 23% (13 cases, and 1 with no value). Over amorphous materials of all sorts, they were 1% high and 2% for 50 bond lengths, and 1% high and 13% for 53 coordination numbers. The index did no better than predicting no change. No formation energy or thermal conductivity was compared.", "properties": {"Young's modulus": {"bar": "missed, with an error in a change of 31%, against a bar of 22% and 143% for predicting no change", "least_change_taken_as_resolved": "37%"}, "dielectric constant κ": {"bar": "missed, with an error in a change of 23%, against a bar of 15% and 40% for predicting no change", "least_change_taken_as_resolved": "27%"}, "mean bond length": {"bar": "missed, with an error in a change of 2.7% among films, against a bar of 2% and 22% for predicting no change", "least_change_taken_as_resolved": "4%"}, "mean coordination number": {"bar": "missed, with an error in a change of 13% (15% among films), against a bar of 10% and 69% for predicting no change", "least_change_taken_as_resolved": "17%"}}, "failed": {"refractive index": "an error in a change of 76%, against a bar of 3.5% and 18% for predicting no change"}}, "density_g_per_cm3": {"mean": 2.498, "standard_error": 0.0, "cells": 6}, "youngs_modulus_gpa": {"mean": 364.321, "standard_error": 12.871, "cells": 4}, "mean_coordination": {"mean": 5.64, "standard_error": 0.027, "cells": 6}, "mean_bond_length_angstrom": {"mean": 1.721, "standard_error": 0.002, "cells": 6}, "formation_energy_ev_per_atom": {"mean": 0.055, "standard_error": 0.014, "cells": 6}, "pressure_gpa": {"mean": 21.032, "standard_error": 0.812, "cells": 6}, "reuss_lower_bound_on_youngs_modulus_gpa": 339.109, "neighbours": {"B": {"B": {"number": 5.347, "median_distance_angstrom": 1.746}, "H": {"number": 0.2, "median_distance_angstrom": 1.253}, "N": {"number": 0.331, "median_distance_angstrom": 1.514}}, "H": {"B": {"number": 0.667, "median_distance_angstrom": 1.253}, "N": {"number": 0.524, "median_distance_angstrom": 1.021}}, "N": {"B": {"number": 2.571, "median_distance_angstrom": 1.514}, "H": {"number": 1.222, "median_distance_angstrom": 1.021}}}, "notes_on_the_results": {"remarks": ["Cell 1 gave no elastic constants. The learned potential, which proposes the ions' moves, kept sliding into other minima.", "Cell 1 gave no response to a field. Its ε∞ was very uneven or far too large, as a level in the gap can make it, and is left out.", "Cell 2 gave no response to a field. The electrons didn't reach self-consistency.", "Cell 2 gave no elastic constants. The learned potential, which proposes the ions' moves, kept sliding into other minima.", "Cell 3 gave no response to a field. The electrons didn't reach self-consistency.", "Cell 4 gave no response to a field. Its ε∞ was very uneven or far too large, as a level in the gap can make it, and is left out.", "HSE06's highest filled and lowest empty levels at Γ, which may be a defect's, lie 1.05, 0.67, 0.95, 0.86 eV apart in the cells. It puts the six levels on each side of the gap 0.59 eV further apart, on average, than r²SCAN does."]}, "run_times": ["melt and quenches on learned NEPs in LAMMPS, and an anneal on PET-MAD-S 1.6, 6 runs (114 to 120 atoms): 4,808 to 7,429 s each on 4 vCPUs (AMD EPYC, Intel Xeon).", "r²SCAN+rVV10 relaxation in VASP, 6 runs (114 to 120 atoms): 490 to 1,212 s each on 16 vCPUs (AMD EPYC, Intel Xeon).", "r²SCAN response to a field in VASP, 2 runs (118 to 120 atoms): 1,099 to 1,568 s each on 16 vCPUs (AMD EPYC).", "r²SCAN+rVV10 force constants in VASP, with no result: 444 s on 16 vCPUs (AMD EPYC).", "r²SCAN+rVV10 elastic constants in VASP, with no result, 2 runs: 453 to 458 s each on 16 vCPUs (AMD EPYC).", "HSE06 levels in VASP, 4 runs (114 to 120 atoms): 58 to 97 s each on 16 vCPUs (AMD EPYC).", "r²SCAN optical spectrum in VASP, 4 runs (114 to 120 atoms): 183 to 309 s each on 16 vCPUs (AMD EPYC, Intel Xeon).", "r²SCAN response to a field in VASP, with no result, 2 runs: 1,350 to 2,347 s each on 16 vCPUs (AMD EPYC, Intel Xeon).", "r²SCAN+rVV10 elastic constants in VASP, 4 runs (114 to 118 atoms): 697 to 1,719 s each on 16 vCPUs (AMD EPYC, Intel Xeon).", "r²SCAN+rVV10 force constants in VASP (118 atoms): 853 s on 16 vCPUs (AMD EPYC)."]}